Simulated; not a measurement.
{"formula": "KClO3", "space_group": "P2_1/m", "property": "lattice thermal conductivity", "of": {"temperature_K": 600}, "method": {"name": "the phonons' Boltzmann equation with three-phonon, four-phonon and isotope scattering, and wave-like tunnelling between branches, on forces from r²SCAN", "program": "The DFT code, phono3py 4.13 and FourPhonon 1.3, with our own scripts for the force constants", "known_error": "In our tests near 300 K, some in PBEsol, crystals that were too anharmonic for this method or had imaginary modes came out at 0.3 to 4 times the measured value."}, "notes": ["An element's sites are numbered in the order in which the structure lists them.", "Wavevectors q are in the reciprocal axes of the conventional cell.", "The remaining notes are on the crystal's structure and ground state.", "The gap in r²SCAN is typically 20 to 30% too narrow, by our tests."], "caution": "Some of these results are doubtful; see the notes after them.", "values": {"conductivity_W_per_m_K": null}, "structure": {"cell": {"a": 4.657, "b": 5.57, "c": 6.904, "beta": 107.95}, "sites": [["K", "2e", 0.1481, 0.25, 0.2896], ["Cl", "2e", 0.4469, 0.25, 0.8259], ["O", "2e", 0.7829, 0.25, 0.8808], ["O", "4f", 0.3385, 0.0351, 0.6949]], "relaxed_in": "r²SCAN", "starting_structure": "a measured one from the Crystallography Open Database"}, "ground_state": {"method": "r²SCAN", "program": "dft", "energy_above_hull_meV_per_atom": 105, "magnetic_order": "none"}, "notes_on_the_results": {"notes": ["The conductivity isn't settled, since at 600 K the calculated widths of its phonons are on average 67.7% of their frequencies, counting none as over 100%, and we trust this perturbation theory only up to 8%. Without four-phonon scattering, whose calculated rates are unsure once they are so high, the mean width would be 11.8%. The fitted force constants give no imaginary phonon.", "The solution itself came to 1.29 W/(m K), as a mean over directions. That and the figures below may be far off, and count as no values. In our tests, crystals that were too anharmonic mostly came out at 0.4 to 0.9 times their measured conductivities, but CuI at 4 times. The force constants were fitted to the forces in 142 randomly displaced supercells, with Born charges found by perturbation theory with r²SCAN.", "By direction, the solution came to 1.23 W/(m K) along a, 1.70 along b and 0.67 along c, and its principal values are 0.55, 1.63 and 1.70. The lowest lies 19° from c.", "The heat capacity is 2.19 MJ/(m³ K). In displacements as large as classical thermal motion's, the cubic forces are 23% of the harmonic ones. The strongest bonds set that figure, which says little of a loosely held atom. Over all the modes, most of which carry little heat, the phonons' widths are on average 67.7% of their frequencies, and would be 11.8% without four-phonon scattering. Four-phonon collisions make 63% of the scattering of those that carry the heat.", "Half of the heat is carried by phonons below 28 cm⁻¹, and nine tenths below 132, in a spectrum that reaches 1040 and whose widest gap runs from 619 to 945. Half is carried by free paths of over 2.3 nm, in modes that hold 0.26% of the heat capacity. Half is carried by phonons that are faster than 2.2 km/s, and half by those that live longer than 0.86 ps. These medians follow whichever modes still carry the heat, so more scattering can raise them. Those figures are of the mean over directions. In the worst one, half of the heat is carried by modes that hold 0.12% of the heat capacity, and the carriers' velocities have a median component that way of 1.7 km/s, and their lifetimes a median of 1.2 ps. In the best, those are 0.22%, 1.7 km/s and 0.55 ps.", "By frequency, in steps of 20 cm⁻¹ from zero, the shares of the heat are 22, 47, 10, 6, 3, 2, 2, 2, 2 and 1%, with 5% above 200. By branch, counted from the lowest at each wavevector, the first 6 carry 24, 30, 26, 3, 2 and 2%, and the other 24 together 14%.", "These are the 8 modes with the largest shares of the heat on this mesh of 1,287 wavevectors, each with its number of equivalent wavevectors, its frequency, speed and lifetime, and their joint share: branch 3 at q = (1/13, 0, 0), ×2, 24 cm⁻¹, 4.1 km/s, 4.2 ps, 6.9%; branch 2 at q = (0, 0, 1/9), ×2, 10 cm⁻¹, 1.9 km/s, 10 ps, 3.4%; branch 3 at q = (1/13, 0, −1/9), ×2, 23 cm⁻¹, 3.6 km/s, 2.5 ps, 3.1%; branch 3 at q = (0, 1/11, 0), ×2, 22 cm⁻¹, 3.9 km/s, 2.1 ps, 3.1%; branch 3 at q = (0, 0, 1/9), ×2, 22 cm⁻¹, 4.0 km/s, 2.1 ps, 3.1%; branch 3 at q = (0, 1/11, 1/9), ×4, 27 cm⁻¹, 3.6 km/s, 1.1 ps, 2.3%; branch 3 at q = (1/13, 1/11, 0), ×4, 35 cm⁻¹, 4.2 km/s, 0.81 ps, 2.3%; branch 2 at q = (1/13, 0, 0), ×2, 16 cm⁻¹, 2.8 km/s, 2.6 ps, 2.0%. The modes nearest Γ also stand for the longer waves that the mesh misses, so their shares, and those of the lowest frequencies, depend on the mesh. The four-phonon rates are sampled at random, so the lifetime and share of a mode that is scattered mostly that way can be far off.", "It would be 25% higher without four-phonon scattering, the same with one isotope of each element, and the same by relaxation times. Tunnelling between modes gives 94% of it, or 1.2 W/(m K), which is left out of the shares of the heat above. In grains of 100 nm, whose walls scatter every phonon, it is 1.29 W/(m K), or 100% as much. That includes 1.2 W/(m K) of tunnelling, which was calculated again with the walls' scattering added to the modes' widths. Of the heat in those grains, tunnelling aside, half is carried below 29 cm⁻¹ and nine tenths below 139, and the lowest three branches carry 79%. With tunnelling, the conductivity within such a grain is 1.23 W/(m K) along a, 1.70 along b and 0.66 along c. Tunnelling isn't calculated again for the mean values without four-phonon scattering and with one isotope of each element, but is held at 1.2 W/(m K).", "By the fitted force constants, the lowest optical mode at Γ is 57 cm⁻¹, moving the atoms mostly along a, with 38% of its kinetic energy on O (20% on O2 and 18% on O1), 34% on Cl and 28% on K; and the lowest mode of the waves that double the cell, at q = (0, 0, 1/2), is 35 cm⁻¹, moving the atoms mostly along b, with 40% of its kinetic energy on O (23% on O2 and 16% on O1), 34% on Cl and 26% on K. Under 40 cm⁻¹ the fit can be off by tens of cm⁻¹, and can hide a weak instability. A mode can be low because its atoms are heavy, so these shares needn't show which atom is held most loosely.", "At 600 K its phonons are strongly damped. Heat then also shifts their frequencies, which is left out, and can change the value by a third or more. The widths and the four-phonon share may be too high, and the conductivity too low, since the crystal has stiff bonds, with phonons up to 1040 cm⁻¹, and where such bonds swing, as in a molecular ion, this method can overstate four-phonon scattering.", "A separate calculation of its harmonic spectrum, by frozen waves, found no imaginary mode at its own wavevectors."]}, "run_times": {"this_property": ["Drawing of randomly displaced supercells: 1 s on 4 vCPUs (AMD EPYC).", "r²SCAN single point, 124 runs: from 7 s (30 atoms, 2×2×2 k-mesh) to 25 s (50 atoms, 6 k-points) on 4 vCPUs (AMD EPYC), summing to 31 min.", "r²SCAN single point, 22 runs (50 atoms): from 8 s (2×2×2 k-mesh) to 13 s (8 k-points) on 16 vCPUs (AMD EPYC), summing to 3.6 min.", "r²SCAN DFPT permittivity and Born charges with their ground state (10 atoms, 60 k-points, further k-points of its own for the field's response): 9 s on 16 vCPUs (AMD EPYC).", "phono3py and FourPhonon, phonon Boltzmann transport with three-phonon scattering and randomly sampled four-phonon processes, after a fit of force constants to given forces (10 atoms, 1,287 three-phonon q-points): 5.3 min on 16 vCPUs (AMD EPYC).", "Together these used 4.4 vCPU-hours."]}}